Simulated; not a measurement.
{"formula": "BaGa4O7", "space_group": "C2/c", "property": "large polarons", "method": {"name": "r²SCAN, by Fröhlich's model and Feynman's solution of it, from the band masses, the Born charges and the vibrations at Γ", "program": "dft", "known_error": "In our tests on six simple semiconductors and halides, the electrons' coupling lay within 20% of the value that follows from measurements in five (listed by Devreese, arXiv:cond-mat/0004497) and was half of it in CuCl (whose measured phonon we took from memory), and holes, edges of d or f bands and compounds of Pb, Bi or Po weren't tested."}, "notes": ["Masses are in electron masses, at the polar phonons' energy from each band edge, and α is the Fröhlich coupling. The model leaves out short-range forces, which can trap a carrier whatever its α.", "Here k is in the reciprocal vectors of the cell that is given.", "The remaining notes are on the crystal's structure and ground state.", "The gap in r²SCAN is typically 20 to 30% too narrow, by our tests."], "caution": "Some of these results are doubtful; see the notes after them.", "values": {"electron_frohlich_coupling": 2.25, "electron_polaron_binding_meV": 113, "electron_polaron_mass_m_e": 0.58, "hole_frohlich_coupling": 8.78, "hole_polaron_binding_meV": null, "hole_polaron_mass_m_e": null, "mean_longitudinal_polar_phonon_meV": 49}, "structure": {"cell": {"a": 13.663, "b": 9.41, "c": 5.786, "beta": 104.59}, "sites": [["Ba", "4e", 0, 0.1914, 0.25], ["Ga", "8f", 0.1211, 0.4362, 0.7788], ["Ga", "8f", 0.1736, 0.0871, 0.7945], ["O", "4e", 0, 0.4774, 0.25], ["O", "8f", 0.1221, 0.0367, 0.0458], ["O", "8f", 0.1274, 0.2585, 0.6693], ["O", "8f", 0.1861, 0.4401, 0.1078]], "relaxed_in": "r²SCAN", "starting_structure": "a calculated one from the Materials Project"}, "ground_state": {"method": "r²SCAN", "program": "dft", "energy_above_hull_meV_per_atom": 23, "magnetic_order": "none"}, "notes_on_the_results": {"notes": ["ε∞ is 3.15 and ε₀ is 9.18, and 1/ε∞ − 1/ε₀, as a mean over directions, is 0.207. The longitudinal polar modes that screen most lie between 17 and 102 meV. One mean stands for them only roughly.", "Electrons, at Γ: the conductivity mass is 0.38, and α uses ⟨√m⟩² = 0.38. Summed over the polar modes, α is 2.25, and with a mean phonon of 49 meV the length √(ħ/2mω) is 14.4 Å. The polaron is bound by 113 meV, and its mass is 0.58.", "Holes, at the zone-boundary point k = (1, 0, 0): the conductivity mass is 2.6, and α uses ⟨√m⟩² = 6.2. Summed over the polar modes, α is 8.78, and with a mean phonon of 50 meV the length √(ħ/2mω) is 3.5 Å. The polaron is bound by 554 meV, and its mass is 3700. With the band's anisotropy, the coupling is taken to add to the polaron's mass as α = 17.09 would in a round band. By direction and band, the masses run from about 0.86 to 55 or more, so one mass stands for them only roughly. The polaron's binding and mass count as no value, since so strongly coupled a carrier may well trap itself and hop, which a large polaron's model doesn't describe.", "The remaining notes are on the crystal's structure and ground state.", "The crystal lies 23 meV per atom above another structure of this formula, one built by analogy with a form of BaFe₄O₇, in space group P6_3/m."]}, "run_times": {"this_property": ["r²SCAN DFPT Γ-point phonons, permittivity and Born charges with their ground state (24 atoms, 30 k-points, further k-points of its own for the field's response): 57 s on 16 vCPUs (AMD EPYC).", "r²SCAN single point with band energies, 2 runs (24 atoms, 30 k-points, bands at 105 k-points): 20 to 22 s each on 16 vCPUs (AMD EPYC).", "Together these used 26 vCPU-minutes."]}}